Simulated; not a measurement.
{"formula": "Ti2WPd", "space_group": "P4/mmm", "property": "orbital make-up of the electronic states", "method": {"name": "r²SCAN, with Löwdin's projections of the states", "program": "our DFT code", "known_error": "In our tests on 61 crystals, our DFT code and VASP agreed within 0.05 eV on a centre and 1 point on a share nine times in ten, but another choice of orbitals often changes a share by 10 to 60% of itself, and typically moves a centre by 0.1 eV, or by 0.3 for an early metal's d and 0.7 for a metal's p."}, "notes": ["Our DFT code projects the states on free atoms' orbitals, made orthogonal by Löwdin's method, and our own script averages over energy, so counts and shares are approximate.", "A shell's centre is the mean energy of the middle 80% of its filled states, over all its element's atoms, and its marks are the means around their 10% and 90% points. Its count includes its share of the bonds, so a formally empty shell has one too.", "Energies are from the Fermi level, and states are counted down to −12 eV, or −17 for Ti 3d and W 5d. A shell may have gaps between its marks, so its centre is a mean and needn't be a level. Weight in a distant band can pull a mark far out, and the centre too.", "Densities of states are of both spins, and are converged to about 5%, except beside narrow peaks and in dips. Those at the Fermi level are averaged over about 0.1 eV, so beside a steep edge they take in its tail.", "The rest of the states lies in shells that aren't named, such as most elements' outer s, or in no orbital, as between the atoms. Most metals' empty p shells aren't projected on, so their neighbours' counts and shares take in part of that weight.", "These states are calculated without spin–orbit coupling, which would split W 5d."], "structure": {"cell": {"a": 4.423, "c": 3.177}, "sites": [["Ti", "2e", 0, 0.5, 0.5], ["W", "1a", 0, 0, 0], ["Pd", "1c", 0.5, 0.5, 0]], "relaxed_in": "r²SCAN", "starting_structure": "a calculated one from the Alexandria database"}, "values": {"filled_shells": {"Ti 3d": {"electrons_per_atom": 2.8, "centre_eV": -1.86, "lower_mark_eV": -4.5, "upper_mark_eV": -0.4}, "W 5d": {"electrons_per_atom": 5.3, "centre_eV": -1.72, "lower_mark_eV": -4.0, "upper_mark_eV": -0.5}, "Pd 4d": {"electrons_per_atom": 9.1, "centre_eV": -4.2, "lower_mark_eV": -5.0, "upper_mark_eV": -2.6}}, "states_at_the_fermi_level_per_eV_per_atom": 0.61, "mean_states_per_eV_per_atom_in_ranges_from_the_fermi_level": {"−1.5 to 0 eV": 1.08, "−0.3 to 0 eV": 0.68, "0 to 0.3 eV": 0.75, "0 to 1.5 eV": 0.91}, "shares_at_the_fermi_level_percent": {"Ti 3d": 50, "W 5d": 22, "Pd 4d": 9, "the rest": 18}, "states_at_the_fermi_level_per_eV_per_atom_of_its_element": {"Ti 3d": 0.62, "W 5d": 0.55, "Pd 4d": 0.23}}, "ground_state": {"method": "r²SCAN", "program": "our DFT code", "energy_above_hull_meV_per_atom": 66, "magnetic_order": "none"}, "notes_on_the_results": {"notes": ["Within 1.5 eV of the Fermi level the density of states, per eV and atom and averaged over about 0.1 eV, is highest (1.52) at −0.70 eV. It stays above half of that from −2.38 to −0.28 eV, which reaches beyond those 1.5 eV. Within 1.5 eV of the Fermi level it is lowest (0.61) at the Fermi level.", "The remaining notes are on the crystal's structure and ground state.", "The crystal lies 66 meV per atom above another structure of this formula, one from OQMD in space group P4/mmm too but with its atoms arranged differently."]}, "run_times": {"this_property": ["Our DFT code, r²SCAN single point with density of states (4 atoms, 704 k-points, 4,725-point k-mesh for the density of states): 16 s on 4 vCPUs (Intel Xeon)."]}}